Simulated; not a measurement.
{"reaction": "[RuF₃(H₂O)₃] + F⁻ ⇌ [RuF₄(H₂O)₂]⁻ + H₂O", "what": "Binding of F⁻, to give Ru(III) with 4 × fluoride, at a net charge of −1", "ligand": {"name": "fluoride", "as_a_neutral_molecule": "HF", "SMILES_without_its_movable_protons,_and_with_its_donors_numbered": "[F-:1]"}, "about": "An equilibrium in water at 25 °C and infinite dilution, of the sort that decides what wet etches, cleans and polishes dissolve and keep in solution. A complex here has one central atom, and is given in its lowest form found, with whatever number of bound waters that has. Ions and ligands are crossed to fill series, so many of these species would really precipitate, polymerise or react further, or form too slowly to be seen, and none of that is considered.", "series": ["Binding of F⁻, to give M(III) with 4 × fluoride, at a net charge of −1", "Binding of L, with a charge of −1, to give Ru(III) with 4 × L, at a net charge of −1", "Binding of F⁻, to give Ru(III) with n × fluoride, at a net charge of +3 − n"], "method": {"solvent": "There are two models of the water, both inside a continuum. The fuller one gives each solute 12 explicit outer waters, beyond any that are bound to its centre. The other has no outer waters. The continuum has no hydrogen bonds, and hydrates small or highly charged ions too weakly, so without outer waters a reaction that neutralises charge is often too favourable by many powers of ten.", "structures": "The learned potential OrbMol-v2, with a cheap continuum and corrections from DFT, searched the number of bound waters, the donors, the protons' places, the shape and the conformation. The lowest forms were then relaxed in B3LYP-D4 by PySCF, in C-PCM water with SMD's radii, with def2-SVP on H to F, def2-TZVP on heavier atoms (less the main groups' f functions), and diffuse functions on N, chalcogens and halogens. They were ranked by their free energy in ωB97M-V, the main method, less 8 kJ/mol for each bound water, which is our estimate of its gain from outer waters. The lowest was given outer waters, as were any close second and any likely form with one or two more bound waters, which may last only among outer ones. The lowest of those was then taken, by that method and the potential's vibrations, or by DFT's own where those were in doubt. It's used in every method. The model with no outer waters uses the form from which that cluster was begun, which needn't be its own lowest. Except under its clusters, a species is described below as it is with no outer waters.", "outer_waters": "The learned potential searched about 250 arrangements of the outer waters on that form, and B3LYP-D4 relaxed the whole of the likeliest cluster in which the solute keeps its protons and ligands. Its vibrations are from one-sided differences of DFT's forces, less the potential's estimate of their anharmonic error. A solute X has the chemical potential of X(H₂O)₁₂, less that of (H₂O)₁₂ at a twelfth of the liquid's concentration. One minimum so stands for the liquid's many arrangements. Bound waters may come off as it relaxes, which leaves more than 12 outer ones, and those further ones are subtracted at water's own chemical potential. The solute's conformation isn't searched again among the waters, so it may keep an inner hydrogen bond that they would really open. A free ligand, or an ion with only water's ligands, usually has the mean of two or three independent searches. Any CCSD(T) value with outer waters is ωB97M-V's, plus what CCSD(T) changes in the reaction without them, in which each proton is for this counted as H₃O⁺ less H₂O. There is none if a species has another form among the waters.", "free_energies": "All methods share the terms for nuclear motion: a rigid rotor with B3LYP-D4's unscaled harmonic vibrations, from differences of its forces, with Grimme's free-rotor entropy for modes under about 100 cm⁻¹. Small imaginary wavenumbers, which waters' nearly free turns often give, count as real. The terms include the spin's multiplicity and the symmetry number, which for a complex and its clusters is that of its donors on the nearest ideal polyhedron, halved if it's chiral and its ligand isn't. A linear complex has the whole molecule's, if that is larger. Other forms, conformers and orbital degeneracy aren't counted. Solutes are at 1 mol/L, and water is the pure liquid.", "stand_ins": "So it searched again, with a closed-shell element standing in for the centre, for the forms and outer waters of [RuF₄(H₂O)₂]⁻. DFT relaxed both results with the real element, and the second was taken if it was clearly lower or a new form.", "energies": "Final energies are single points by PySCF, in the def2-TZVPD basis with density fitting, in SMD's continuum of water at 25 °C, with SMD18's radii for Br and I and at least 2 Å for each metal. Elements past Kr have def2's scalar-relativistic core potentials, and there is no other relativity, no spin–orbit coupling and no counterpoise correction. The second continuum is C-PCM, with 1.2 times the van der Waals radii (1.32 Å for H, and at least 2.4 Å for metals) and no surface tensions. The values in a vacuum are on the same structures. There most ions with two or more negative charges don't bind their last electrons, which only the basis holds in. Open shells are unrestricted. Several fillings of the centre's open shell were tried where its levels lie close.", "water": "With outer waters, a water molecule's chemical potential is the step from (H₂O)₁₂ to (H₂O)₁₃, by the means of about 16 searches of each. Without them, it's that of one molecule in the continuum, at 55.34 mol/L.", "properties": "Charges, spins and Wiberg's bond orders are of ωB97M-V's orbitals in SMD, in intrinsic atomic orbitals that are built on the free atoms' Hartree–Fock orbitals. The frontier levels are that calculation's too, where the lowest empty one is often a diffuse state, and the dipole is about the centre of mass.", "tests": "Of 464 species that were searched again with twice the starts, 13 came out over 14 kJ/mol lower with outer waters, which is 2.5 powers of ten in a constant, and 13 as much higher. The largest fall was 25 kJ/mol. Of 925 searches of outer waters on ions that had several, 1 ended over 25 kJ/mol above their middle one, or the lower of two. Such a stray is left out, but wouldn't be noticed in a complex with a ligand, which nearly always has only one. In 189 reactions with no outer waters, ωB97M-V/def2-QZVPPD was 2.9 kJ/mol from the main method on average (4.2% of their free energies' mean size). In 189 reactions with no outer waters, ωB97M-V by Psi4 was 0.9 kJ/mol from the main method on average (1.3% of their free energies' mean size).", "runs": "The runs below include those on rival forms, whose warnings needn't apply to the forms that are used."}, "results": [{"model": "with 12 outer waters", "equation": "[RuF₃(H₂O)₃] + F⁻ ⇌ [RuF₄(H₂O)₂]⁻ + H₂O", "known_error": "Against 553 binding constants that were measured, or follow from measured constants, ωB97M-V's values with 12 outer waters were 2.5 powers of ten off on average (50% of their mean size), with a mean error of +1.8. The other methods' average misses were: PBE0-D3(BJ) 3.3, r²SCAN-D4 2.9, CCSD(T) 2.5 (on 131). Between like-charged cases that differ only in the ion or the ligand, the 2741 changes were off by 67% of their measured mean size, and 92% of the 1754 of a power of ten or more had the right sign. Within one oxidation state, the 2708 changes were off by 67% of their measured mean size, and 92% of the 1736 of a power of ten or more had the right sign. The check of ωB97M-V, whose marks were 2 powers of ten, 50% and 85%, was missed. For the 270 with a ligand that we class, like this one, as binding by one donor, the mean error was +0.3, with a standard deviation of 1.9. For the 16 with this case's charges, the mean error was −0.1, with a standard deviation of 2.0. For the 44 with this ligand, the mean error was +0.1, with a standard deviation of 1.5. Too few have this ion to give an error for those.", "scatter": "Independent searches of one solute's outer waters scatter by about 6 kJ/mol, which here is a standard deviation of about 1.5 in the value.", "log₁₀ K of binding": {"ωB97M-V": -1.0, "PBE0-D3(BJ)": -1.3, "r²SCAN-D4": -1.7}, "agreement": "The 3 methods agree in sign, and span 0.7, or 70% of ωB97M-V's value. They share the structures and the model of the water, whose errors aren't in that spread."}, {"model": "with no outer waters", "equation": "[RuF₃(H₂O)₃] + F⁻ ⇌ [RuF₄(H₂O)₂]⁻ + H₂O", "known_error": "Against 553 binding constants that were measured, or follow from measured constants, ωB97M-V's values with no outer waters were 9.3 powers of ten off on average (185% of their mean size), with a mean error of +9.3. The other methods' average misses were: PBE0-D3(BJ) 10.0, r²SCAN-D4 10.1, LC-ωPBE-D3(BJ) 10.4, CCSD(T) 9.1 (on 188). Between like-charged cases that differ only in the ion or the ligand, the 2741 changes were off by 121% of their measured mean size, and 93% of the 1754 of a power of ten or more had the right sign. Within one oxidation state, the 2708 changes were off by 120% of their measured mean size, and 93% of the 1736 of a power of ten or more had the right sign. The check of ωB97M-V, whose marks were 2 powers of ten, 50% and 85%, was missed. For the 270 with a ligand that we class, like this one, as binding by one donor, the mean error was +6.9, with a standard deviation of 5.1. For the 16 with this case's charges, the mean error was +8.7, with a standard deviation of 4.2. For the 44 with this ligand, the mean error was +14.4, with a standard deviation of 3.7. Too few have this ion to give an error for those.", "log₁₀ K of binding": {"ωB97M-V": 12.6, "PBE0-D3(BJ)": 12.3, "r²SCAN-D4": 13.6, "LC-ωPBE-D3(BJ)": 11.8}, "agreement": "The 4 methods agree in sign, and span 1.8, or 14% of ωB97M-V's value. They share the structures and the model of the water, whose errors aren't in that spread.", "in_another_continuum": {"ωB97M-V in C-PCM": 14.2}}], "free_energy's_parts_kJ_per_mol": {"ωB97M-V energy in a vacuum": -271.5, "ωB97M-V SMD solvation": 203.5, "B3LYP-D4 nuclear motion, with spin and symmetry": -4.0, "total with no outer waters": -72.0, "ωB97M-V change to the model with outer waters": 77.8, "total with 12 outer waters": 5.8}, "species": [{"species": "[RuF₃(H₂O)₃]", "spin": "doublet", "spins_tried": ["doublet"], "ωB97M-V_⟨S²⟩": 0.752, "coordination_number": 6, "shape": "octahedral", "opposite_each_other": ["F and F", "F and H₂O", "H₂O and H₂O"], "bonds_to_the_centre": [{"donor": "F", "B3LYP-D4_lengths_Å": [1.952, 1.976, 1.977], "ωB97M-V_bond_orders": [0.5, 0.45, 0.45]}, {"donor": "H₂O", "B3LYP-D4_lengths_Å": [2.095, 2.108, 2.108], "ωB97M-V_bond_orders": [0.31, 0.31, 0.31]}], "ωB97M-V_charges_e": {"Ru": 1.48, "F, on average": -0.69, "H₂O, on average": 0.19}, "ωB97M-V_spin_on_the_centre": 0.89, "most_positive_proton": {"on": "O", "ωB97M-V_charge_e": 0.445, "B3LYP-D4_bond_length_Å": 0.973}, "ωB97M-V_levels_eV": {"highest filled": -8.827, "lowest empty": -0.105}, "ωB97M-V_dipole_D": 13.07, "ωB97M-V_SMD_solvation_energy_kJ_per_mol": -233.3, "B3LYP-D4_zero_point_energy_kJ_per_mol": 214.7, "symmetry_number": 2, "searched": {"relaxations by the learned potential": 528, "constitutions ranked by DFT": 12, "forms that DFT began to relax": 14}, "its_clusters_with_outer_waters": [{"hydrogen_bonds_given_to_the_outer_waters": 6, "hydrogen_bonds_taken_from_them": 6, "ωB97M-V_charge_on_them_e": 0.15, "B3LYP-D4_bonds_to_the_centre_Å": {"F": [1.974, 1.993, 2.016], "H₂O": [2.042, 2.096, 2.115]}, "ωB97M-V_chemical_potential_less_that_with_no_outer_waters_kJ_per_mol": -55.9}]}, {"species": "F⁻", "spin": "singlet", "ωB97M-V_most_negative_donor's_charge_e": -1.0, "ωB97M-V_levels_eV": {"highest filled": -10.196, "lowest empty": 3.901}, "ωB97M-V_dipole_D": 0.0, "ωB97M-V_SMD_solvation_energy_kJ_per_mol": -358.7, "B3LYP-D4_zero_point_energy_kJ_per_mol": 0.0, "symmetry_number": 1, "its_clusters_with_outer_waters": [{"hydrogen_bonds_given_to_the_outer_waters": 0, "hydrogen_bonds_taken_from_them": 5, "ωB97M-V_charge_on_them_e": -0.36, "ωB97M-V_chemical_potential_less_that_with_no_outer_waters_kJ_per_mol": -73.5}, {"hydrogen_bonds_given_to_the_outer_waters": 0, "hydrogen_bonds_taken_from_them": 4, "ωB97M-V_charge_on_them_e": -0.35, "ωB97M-V_chemical_potential_less_that_with_no_outer_waters_kJ_per_mol": -68.4}, {"hydrogen_bonds_given_to_the_outer_waters": 0, "hydrogen_bonds_taken_from_them": 4, "ωB97M-V_charge_on_them_e": -0.33, "ωB97M-V_chemical_potential_less_that_with_no_outer_waters_kJ_per_mol": -70.5}]}, {"species": "[RuF₄(H₂O)₂]⁻", "spin": "doublet", "spins_tried": ["doublet", "quartet"], "ωB97M-V_⟨S²⟩": 0.752, "coordination_number": 6, "shape": "octahedral", "opposite_each_other": ["F and F", "F and F", "H₂O and H₂O"], "bonds_to_the_centre": [{"donor": "F", "B3LYP-D4_lengths_Å": [1.989, 1.989, 1.989, 1.99], "ωB97M-V_bond_orders": [0.43, 0.43, 0.43, 0.43]}, {"donor": "H₂O", "B3LYP-D4_lengths_Å": [2.115, 2.115], "ωB97M-V_bond_orders": [0.3, 0.3]}], "ωB97M-V_charges_e": {"Ru": 1.5, "F, on average": -0.71, "H₂O, on average": 0.18}, "ωB97M-V_spin_on_the_centre": 0.89, "most_positive_proton": {"on": "O", "ωB97M-V_charge_e": 0.435, "B3LYP-D4_bond_length_Å": 0.974}, "ωB97M-V_levels_eV": {"highest filled": -8.377, "lowest empty": 0.423}, "ωB97M-V_dipole_D": 0.12, "ωB97M-V_SMD_solvation_energy_kJ_per_mol": -357.7, "B3LYP-D4_zero_point_energy_kJ_per_mol": 150.7, "symmetry_number": 8, "searched": {"relaxations by the learned potential": 1760, "constitutions ranked by DFT": 40, "forms that DFT began to relax": 58}, "other_forms": [{"form": "[RuF₄]⁻", "spin": "quartet", "shape": "square planar", "donors": {"F": 4}, "free_energy_above_it_with_no_outer_waters_kJ_per_mol": {"ωB97M-V": 33.7, "PBE0-D3(BJ)": 0.5, "r²SCAN-D4": -12.3, "LC-ωPBE-D3(BJ)": 12.9}}], "B3LYP-D4_harmonic_wavenumbers_cm⁻¹": "26i 67 115 127 157 167 185 206 207 207 230 396 409 450 466 466 508 589 610 686 741 1594 1597 3713 3715 3782 3783", "B3LYP-D4_atoms_Å": "Ru 0.000 0.000 0.000; F -0.994 -1.245 1.192; F 0.992 1.244 -1.195; F 0.984 -1.545 -0.777; F -0.982 1.544 0.778; O 1.482 0.220 1.494; O -1.481 -0.217 -1.495; H 1.368 1.053 1.985; H 1.413 -0.480 2.167; H -1.374 0.450 -2.196; H -1.403 -1.074 -1.950", "its_clusters_with_outer_waters": [{"hydrogen_bonds_given_to_the_outer_waters": 4, "hydrogen_bonds_taken_from_them": 7, "ωB97M-V_charge_on_them_e": -0.08, "B3LYP-D4_bonds_to_the_centre_Å": {"F": [1.978, 1.995, 2.005, 2.008], "H₂O": [2.099, 2.1]}, "ωB97M-V_chemical_potential_less_that_with_no_outer_waters_kJ_per_mol": -58.0}], "the_first_cluster's_B3LYP-D4_atoms_Å": "Ru 0.000 0.000 0.000; F -0.989 -1.562 0.748; F 0.992 1.569 -0.757; F 1.491 -1.217 -0.571; F -1.460 1.198 0.588; O 0.957 0.289 1.847; O -0.828 -0.300 -1.905; H 0.848 1.209 2.214; H 0.678 -0.332 2.574; H -1.467 0.375 -2.249; H -1.216 -1.206 -2.083; O -1.724 -2.770 -2.367; H -0.903 -3.208 -2.041; H -2.365 -2.862 -1.620; O -3.836 1.482 -0.563; H -3.528 1.600 -1.488; H -2.988 1.360 -0.073; O 0.276 -1.407 3.841; H 0.330 -2.259 3.341; H 0.981 -1.456 4.505; O 0.768 2.818 2.740; H 1.255 2.957 3.566; H 1.341 3.205 2.030; O -0.408 3.355 -2.202; H 0.171 3.695 -2.901; H 0.143 2.707 -1.704; O -5.215 -0.847 -0.477; H -4.731 0.022 -0.490; H -5.844 -0.776 0.257; O -2.394 1.680 -2.920; H -1.701 2.379 -2.782; H -2.556 1.636 -3.874; O 0.696 -3.686 -1.348; H 0.521 -4.128 -0.503; H 1.012 -2.791 -1.088; O -3.260 -2.754 -0.081; H -2.497 -2.272 0.307; H -3.968 -2.075 -0.190; O 2.923 -2.545 1.254; H 3.223 -1.943 1.952; H 2.476 -1.963 0.595; O 0.402 -3.483 2.037; H 1.330 -3.272 1.787; H -0.132 -2.871 1.484; O 2.205 3.558 0.543; H 1.839 2.794 0.038; H 3.152 3.371 0.635"}], "run_times": ["a search by a learned potential (OrbMol-v2, with a cheap continuum), with single points by B3LYP-D4 in C-PCM water in PySCF, 7 runs (3 to 16 atoms): 18 to 225 s each on 8 vCPUs (AMD EPYC).", "relaxation of the likeliest forms by B3LYP-D4 in C-PCM water, in PySCF, 12 runs (8 to 16 atoms): 157 to 931 s each on 8 vCPUs (AMD EPYC, Intel Xeon).", "a search by a learned potential (OrbMol-v2, with a cheap continuum), with single points and forces by B3LYP-D4 in C-PCM water in PySCF, 3 runs (11 to 14 atoms): 140 to 262 s each on 8 vCPUs (AMD EPYC, Intel Xeon).", "relaxation of the likeliest forms by B3LYP-D4 in C-PCM water, in PySCF (3 atoms): 17 s on 4 vCPUs (AMD EPYC).", "vibrations by B3LYP-D4 in C-PCM water, in PySCF, 2 runs (3 to 5 atoms): 5 to 51 s each on 4 vCPUs (AMD EPYC, Intel Xeon).", "def2-TZVPD single points in PySCF, in four functionals in SMD water, and in ωB97M-V also in C-PCM and a vacuum, 18 runs (1 to 13 atoms): 8 to 429 s each on 4 vCPUs (AMD EPYC, Intel Xeon).", "vibrations by B3LYP-D4 in C-PCM water, in PySCF, 2 runs (11 to 13 atoms): 89 to 128 s each on 16 vCPUs (AMD EPYC).", "a search of outer waters by a learned potential (OrbMol-v2, with a cheap continuum), 5 runs (37 to 49 atoms): 409 to 732 s each on 32 vCPUs (AMD EPYC).", "relaxation with outer waters by B3LYP-D4 in C-PCM water, in PySCF, 6 runs (37 to 49 atoms): 219 to 1,068 s each on 16 vCPUs (AMD EPYC).", "vibrations with outer waters by B3LYP-D4 in C-PCM water, in PySCF, 8 runs (37 to 49 atoms): 590 to 1,680 s each on 32 vCPUs (AMD EPYC).", "def2-TZVPD single points in PySCF, in three functionals in SMD water, 2 runs (47 to 49 atoms): 978 to 1,323 s each on 16 vCPUs (AMD EPYC, Intel Xeon).", "single point by B3LYP-D4 in C-PCM water, in PySCF (1 atoms): 10 s on 4 vCPUs (AMD EPYC).", "def2-TZVPD single points in PySCF, in three functionals in SMD water, 3 runs (37 atoms): 510 to 528 s each on 8 vCPUs (AMD EPYC).", "a search by a learned potential (OrbMol-v2, with a cheap continuum and a closed-shell stand-in for the centre), with single points by B3LYP-D4 in C-PCM water in PySCF, 2 runs (8 atoms): 61 to 62 s each on 8 vCPUs (Intel Xeon).", "a search by a learned potential (OrbMol-v2, with a cheap continuum and a closed-shell stand-in for the centre), with single points and forces by B3LYP-D4 in C-PCM water in PySCF, 2 runs (11 atoms): 158 to 168 s each on 8 vCPUs (AMD EPYC, Intel Xeon).", "a search of outer waters by a learned potential (OrbMol-v2, with a cheap continuum), with a closed-shell stand-in for the centre (47 atoms): 1,444 s on 32 vCPUs (AMD EPYC)."]}